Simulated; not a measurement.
{"formula": "Rb3Li2AuF9", "space_group": "P-3m1", "property": "electric field gradients and quadrupole couplings", "method": {"name": "r²SCAN", "program": "dft", "known_error": "These runs use the DFT code's usual PAW data, as the ground state did."}, "notes": ["The gradients are for atoms at rest. Vzz is the tensor's principal value of largest size. A coupling is the size of eQVzz/h, for the isotope's tabulated quadrupole moment Q (Stone, IAEA, INDC(NDS)-0833, 2021). A site's number counts its element's sites in the structure's order.", "Spin–orbit coupling is left out, which can move the gradients at and beside Au. In our tests it moved some heavy elements' by next to nothing, and Bi's in Bi₂Se₃ by over half.", "The remaining notes are on the crystal's structure and ground state.", "r²SCAN can choose the wrong magnetic order, or give one to a crystal that really has none."], "caution": "The crystal's structure or ground state is in some doubt; see the notes after the results.", "structure": {"cell": {"a": 5.91, "c": 7.518}, "sites": [["Rb", "1a", 0, 0, 0], ["Rb", "2d", "1/3", "2/3", 0.3097], ["Li", "2d", "1/3", "2/3", 0.907], ["Au", "1b", 0, 0, 0.5], ["F", "3e", 0.5, 0, 0], ["F", "6i", 0.1606, 0.8394, 0.6537]], "relaxed_in": "r²SCAN", "starting_structure": "a calculated one from the Alexandria database"}, "values": {"sites": {"Rb1": {"Vzz_1e21_V_per_m2": 5.58, "asymmetry": 0.02, "isotope": "87Rb", "quadrupole_coupling_size_MHz": 18.0, "highest_NQR_line_MHz": 9.01}, "Rb2": {"Vzz_1e21_V_per_m2": 1.16, "asymmetry": 0.57, "isotope": "87Rb", "quadrupole_coupling_size_MHz": 3.74, "highest_NQR_line_MHz": 1.97}, "Li": {"Vzz_1e21_V_per_m2": 0.22, "asymmetry": 0.03, "isotope": "7Li", "quadrupole_coupling_size_MHz": 0.21, "highest_NQR_line_MHz": 0.105}, "Au": {"Vzz_1e21_V_per_m2": 33.0, "asymmetry": 0.01, "Vzz_axis": "towards a neighbouring F", "isotope": "197Au", "quadrupole_coupling_size_MHz": 436, "highest_NQR_line_MHz": 218}, "F1": {"Vzz_1e21_V_per_m2": 1.77, "asymmetry": 0.43}, "F2": {"Vzz_1e21_V_per_m2": 25.7, "asymmetry": 0.0}}}, "ground_state": {"method": "r²SCAN", "program": "dft", "energy_above_hull_meV_per_atom": 30, "magnetic_order": "antiferromagnetic"}, "notes_on_the_results": {"notes": ["By Löwdin's projections in the DFT code, Au's d orbitals hold 8.56 electrons, and dxy + dx²−y² − (dxz + dyz)/2 − dz² is +0.46, with z along the axis of Vzz. These counts move charge from anions to cations, so they compare only between sites with like neighbours, and to about 0.03 electron. A positive imbalance makes Vzz more positive, but uneven p orbitals, which aren't counted, often outweigh it.", "The gradient at Au is less sure than the known error says. Those of linear gold(I) were 11 to 38% too small, and those of square-planar gold(III) up to 1.9 mm/s off, most of all where the measured one is near zero.", "The gradients are those of the magnetic state, whose order, uneven filling of the orbitals or slight distortion can give a site a gradient or an asymmetry that the structure's symmetry forbids. Where it makes a site's atoms differ, the largest is given. Vzz runs from +1.37 to +1.77 at F1 and from +19.5 to +25.7 at F2. An NQR line leaves out the hyperfine field of that order, which would split it.", "The remaining notes are on the crystal's structure and ground state.", "A distortion to a lower symmetry strains the crystal by up to 0.4% and shifts atoms by up to 0.09 Å, which is averaged out in the structure that is given.", "Without a U, the gap in r²SCAN of a compound with moments on an open d shell can be several times too narrow."]}, "run_times": {"this_property": ["r²SCAN single point with electric field gradients (30 atoms, 96 k-points, spin-polarised): 91 s on 16 vCPUs (Intel Xeon).", "r²SCAN single point (30 atoms, 96 k-points, spin-polarised): 2.3 min on 16 vCPUs (Intel Xeon).", "Together these used 61 vCPU-minutes."]}}